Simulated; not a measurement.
{"formula": "Pb2(BO3)Br", "space_group": "P321", "property": "point defect", "of": {"defect": "O on Br's site"}, "method": {"name": "HSE06 supercell at one k-point, with the atoms held where r²SCAN left them after a search in PBEsol, and corrected for its size", "program": "VASP 6.6.1, with our DFT code for the band gap and the permittivities, and pydefect 0.10.1 for the correction"}, "notes": ["Charges from +1 to −1 were calculated, in a supercell of 56 atoms whose images lie 10.0 Å apart. There, at one mean-value k-point, away from Γ, VASP relaxed ten defect structures with PBEsol, and then, with r²SCAN, the best at each charge that the defect held. A relaxation stops, often at its first step in the second functional, once it is predicted to gain under 4 meV more in the first or 8 meV in the second, and that gain is counted. One that runs out of steps may have up to 50 meV left. The size correction (after Kumagai and Oba) uses a static permittivity of 10.9 to 14.5 by axis.", "Only the nearest neighbours are listed, so longer bonds may be left out.", "In such a compound of Pb, HSE06's gap may be too wide as well as too narrow, and the levels' depths err with it.", "The remaining notes are on the crystal's structure and ground state.", "The gap in r²SCAN is typically 20 to 30% too narrow, by our tests.", "With spin–orbit coupling a gap in r²SCAN is usually too narrow, so it needn't be nearer the real one than the gap without."], "structure": {"cell": {"a": 4.99, "c": 6.79}, "sites": [["Pb", "2d", "1/3", "2/3", 0.21], ["B", "1a", 0, 0, 0], ["O", "3e", 0.7238, 0, 0], ["Br", "1b", 0, 0, 0.5]], "relaxed_in": "r²SCAN", "starting_structure": "a calculated one from the Open Quantum Materials Database"}, "values": {"host_band_gap_eV": 4.29, "stable_charges": [1, 0, -1], "transition_levels": [{"charges": "+1/0", "above_valence_band_eV": 0.99, "below_conduction_band_eV": 3.29}, {"charges": "0/-1", "above_valence_band_eV": 1.33, "below_conduction_band_eV": 2.96}]}, "ground_state": {"method": "r²SCAN", "program": "our DFT code", "energy_above_hull_meV_per_atom": 0, "magnetic_order": "none"}, "notes_on_the_results": {"notes": ["VASP then ran HSE06 on three of the defect's structures and on the perfect cell, with the atoms held. Those are the states that were stable in r²SCAN or might become so, and the hybrid hasn't tested any other charge. The valence-band top is the perfect cell's highest level, moved by r²SCAN's step from its k-point to the true top, and the gap of 4.3 eV is HSE06's by our DFT code. These values leave out spin–orbit coupling, which narrows the ground state's gap by 0.37 eV.", "As the Fermi level rises through the gap, the defect's charge goes from +1 to 0, then −1. (+1/0) lies 0.99 eV above the valence-band top and 3.29 eV below the conduction-band bottom. (0/−1) lies 1.33 eV above the valence-band top and 2.96 eV below the conduction-band bottom.", "Counting from the valence-band top, the study from r²SCAN's energies, in the same gap, has (+1/0) at 0.94 eV; (0/−1) at 1.31 eV.", "At a charge of −1, it has 3 Pb at 2.23 to 2.48 Å, 3 O at 3.06 to 3.76 Å and 1 B at 3.23 Å, where Br had 2 B at 3.39 Å, 6 Pb at 3.49 Å and 6 O at 3.66 Å (of which 3 Pb are now 4.76 to 4.84 Å away, 1 B is now 4.19 Å away and 3 O are now 4.07 to 4.97 Å away), and lies 1.8 Å off the site. At a charge of 0, with one unpaired electron and 61% of the atoms' spin on one O, it has 3 Pb at 2.28 to 3.27 Å, 1 B at 2.90 Å and 3 O at 2.95 to 3.56 Å, where Br had 2 B at 3.39 Å, 6 Pb at 3.49 Å and 6 O at 3.66 Å (of which 3 Pb are now 4.27 to 4.86 Å away, 1 B is now 4.54 Å away and 3 O are now 4.34 to 5.08 Å away), and lies 1.7 Å off the site. At a charge of +1, it has 3 Pb at 2.03 to 3.53 Å, 3 O at 2.86 to 3.50 Å and 1 B at 2.87 Å, where Br had 2 B at 3.39 Å, 6 Pb at 3.49 Å and 6 O at 3.66 Å (of which 3 Pb are now 4.32 to 5.21 Å away, 1 B is now 4.79 Å away and 3 O are now 4.53 to 5.27 Å away), and lies 1.9 Å off the site, and one Br atom has moved 1.2 Å towards the defect's site."], "on_the_method": {"known_error": "This sort of defect wasn't checked systematically, but donors' levels deeper than 0.1 eV were 0.3 eV from measured ones on average, and anion vacancies' 0.5 eV."}}, "run_times": {"this_property": ["Our DFT code, r²SCAN single point, 2 runs (7 atoms): 6 s (100 k-points) and 17 s (288 k-points) on 4 vCPUs.", "Our DFT code, HSE06 single point with band energies (7 atoms, 36 k-points, bands at 1 k-point): 14 s on 16 vCPUs (AMD EPYC).", "Our DFT code, r²SCAN single point with band energies (7 atoms, 144 k-points, bands at 4 k-points): 11 s on 4 vCPUs (Intel Xeon).", "Our DFT code, r²SCAN DFPT Γ-point phonons, permittivity and Born charges with their ground state (7 atoms, 100 k-points, further k-points of its own for the field's response): 33 s on 16 vCPUs (Intel Xeon).", "pydefect, finite-size charge corrections, 12 runs: 2 to 4 s each on 4 vCPUs (AMD EPYC), summing to 31 s.", "Its runs, timed or not, include those on the perfect crystal, and the semilocal search for the defect's structures."]}}